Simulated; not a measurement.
{"reaction": "SeCl(OH) → SeCl + OH", "what": "Loss of OH from chloro(hydroxo)selenium as a radical, in the gas", "ligands": {"OH": "hydroxo"}, "about": "Each species is calculated as one uncharged molecule in vacuum, in its lowest form found, whatever its form in a real solid, liquid or vapour. Molecules are chosen to fill series, and some have never been made.", "series": ["Loss of OH from MCl(OH) as a radical, in the gas", "Loss of X from SeClX as a radical, in the gas", "Loss of OH from Se(OH)Z as a radical, in the gas"], "method": {"program": "The DFT code, in Gaussian basis sets, with all electrons and scalar relativity (X2C).", "structures": "Shapes, conformers and spins were searched with the learned potential OrbMol-v2. The lowest few of each spin were then relaxed in PBE0-D3(BJ), which also gave the harmonic vibrations. That used x2c-TZVPPall on C and H, and the energies' basis on other atoms.", "energies": "Single points on those structures, each with a search for lower electronic states, in x2c-TZVPPall (quadruple zeta from K on) with added diffuse functions, and with no counterpoise correction. Open shells are unrestricted, and so is a singlet where that lowers it. Each species has the spin that is lowest in ωB97M-V, which is the main method. ωB97M(2) is a double hybrid.", "CCSD(T)": "On restricted Hartree–Fock orbitals, in x2c-TZVPPall, plus MP2's change on going to x2c-QZVPPall with added diffuse functions. Hf to Hg instead have cc-pwCVTZ-PP and cc-pwCVQZ-PP, with core potentials. The valence is correlated, with any shells just under it, and the rest is frozen. It isn't extrapolated to a complete basis.", "thermal_terms": "An ideal gas at 1 bar, of rigid rotors with PBE0-D3(BJ)'s unscaled harmonic vibrations. The entropy of modes under about 100 cm⁻¹ is damped by Grimme's formula. Only one conformer counts, so entropies and free energies of floppy molecules are rough. All the methods share these terms, and the spin–orbit shift.", "charges_and_bond_orders": "Intrinsic charges and spin populations come from the DFT code's own form of intrinsic atomic orbitals, and bond orders are Wiberg–Mayer indices in similar orbitals.", "spin_orbit_coupling": "Only degenerate radicals' first-order lowering is counted, from their PBE0 orbitals, or for a free atom from the DFT code's built-in PBE atom."}, "check_against_measurements": "This reaction counts as unchecked, as the check had too few cases like it. On 36 measured main-group bond enthalpies (nearly all to H, halogens or alkyls, and none of them to Ga or In), ωB97M-V is off by a mean of 10 kJ/mol (3.1%), and passes the marks that were set beforehand.", "check_of_the_search": "Of 139 random reactions that were searched again, with 2.5 times the effort and other random starts, 0 of 263 species and 2 of 32 saddles came out over 4 kJ/mol lower. The largest fall in a barrier was 41 kJ/mol (13%). The reaction enthalpies moved by a mean of 0.1 kJ/mol (0.04%). That leaves out 1 whose repeat hadn't ended.", "products_less_reactants": {"enthalpy_at_298_K_kJ_per_mol": {"ωB97M-V": 267.9, "PBE0-D3(BJ)": 265.4, "r²SCAN-D4": 265.6, "ωB97M(2)": 275.9, "CCSD(T)": 266.7}, "agreement": "The 5 values agree on its sign. They span 11 kJ/mol, or 4% of ωB97M-V's.", "its_parts_kJ_per_mol": {"ωB97M-V electronic energy": 288.9, "spin–orbit shift": -11.3, "PBE0-D3(BJ) zero-point energy": -15.2, "heating to 298 K": 5.5}, "PBE0-D3(BJ)_entropy_at_298_K_J_per_mol_K": 131, "ωB97M-V_Gibbs_energy_at_1_bar_kJ_per_mol": {"298 K": 229, "500 K": 202, "700 K": 175}, "D3(BJ)_dispersion's_part_of_PBE0's_value_kJ_per_mol": 3.3}, "the_broken_bond_in_PBE0-D3(BJ)": {"ligand": "OH", "distances_Å": {"Se–O": 1.773}, "bond_order": 0.93, "relaxed_force_constant_N_per_m": 382, "ligand's_intrinsic_charge_e": -0.3, "ligand's_Bader_charge_e": -0.46, "electronic_energy_to_part_the_unrelaxed_fragments_kJ_per_mol": 288, "their_relaxation_afterwards_kJ_per_mol": {"the rest": -2, "the ligand": 0}}, "ceilings_on_the_rate": {"method": "A rough ceiling, as no path was searched: the equilibrium constant, times the rate at which the two products would rejoin if every collision of hard spheres 5 Å across did so, and at most kT/h. A barrier to rejoining, a change of spin or the need to line up makes the real rate lower, perhaps by powers of ten. It's the forward rate alone, in the high-pressure limit, so a small molecule at a reactor's pressure can be far slower, and a surface far faster. The rates aren't checked against measurements, and an error of 10 kJ/mol changes one 8-fold at 300 °C. The methods share their entropies, whose error can be tenfold too, and isn't in the spread.", "200 °C": {"log10_of_the_rate_per_s": {"ωB97M-V": -12.7, "PBE0-D3(BJ)": -12.4, "r²SCAN-D4": -12.5, "ωB97M(2)": -13.6, "CCSD(T)": -12.6}, "spread_across_methods_in_powers_of_ten": 1.2, "in_ωB97M-V": {"set_by": "the products' parting", "ΔH_kJ_per_mol": 269, "log10_of_the_prefactor_of_exp(−ΔH/RT)_per_s": 16.9}}, "300 °C": {"log10_of_the_rate_per_s": {"ωB97M-V": -7.6, "PBE0-D3(BJ)": -7.3, "r²SCAN-D4": -7.4, "ωB97M(2)": -8.3, "CCSD(T)": -7.5}, "spread_across_methods_in_powers_of_ten": 1.0, "in_ωB97M-V": {"set_by": "the products' parting", "ΔH_kJ_per_mol": 269, "log10_of_the_prefactor_of_exp(−ΔH/RT)_per_s": 16.9}}, "400 °C": {"log10_of_the_rate_per_s": {"ωB97M-V": -4.0, "PBE0-D3(BJ)": -3.8, "r²SCAN-D4": -3.8, "ωB97M(2)": -4.6, "CCSD(T)": -3.9}, "spread_across_methods_in_powers_of_ten": 0.8, "in_ωB97M-V": {"set_by": "the products' parting", "ΔH_kJ_per_mol": 269, "log10_of_the_prefactor_of_exp(−ΔH/RT)_per_s": 16.9}}}, "species": [{"species": "SeCl(OH)", "name": "chloro(hydroxo)selenium", "formula": "HClOSe", "spin": "singlet", "starts_relaxed": {"by the learned potential": 24, "by DFT, until clearly higher": 3}, "in_PBE0-D3(BJ)": {"bonds_to_the_centre": [{"ligand": "Cl", "count": 1, "distances_Å": {"Se–Cl": 2.161}, "bond_order": 0.92, "relaxed_force_constant_N_per_m": 244, "ligand's_intrinsic_charge_e": -0.23}, {"ligand": "OH", "count": 1, "distances_Å": {"Se–O": 1.773}, "bond_order": 0.93, "relaxed_force_constant_N_per_m": 382, "ligand's_intrinsic_charge_e": -0.3}], "angles_degrees": {"Cl–Se–O": [101]}, "centre's_charge_e": {"intrinsic": 0.54, "Bader": 0.82}, "dipole_moment_D": 1.77, "highest_filled_level_eV": -6.83, "orbital_gap_eV": 4.79, "zero_point_energy_kJ_per_mol": 40.4, "entropy_at_298_K_J_per_mol_K": 298, "strongest_harmonic_infrared_bands_[cm⁻¹,km/mol]": [[412, 22], [470, 114], [698, 72], [1126, 54], [3839, 103]], "atoms_Å": "Se 0.000 0.000 0.000; Cl -1.417 -0.066 -1.631; O 1.144 -1.267 -0.478; H 0.794 -2.111 -0.174"}}, {"species": "SeCl", "name": "selenium monochloride", "formula": "ClSe", "spin": "doublet", "⟨S²⟩_in_ωB97M-V": 0.753, "starts_relaxed": {"by the learned potential": 8, "by DFT, until clearly higher": 1}, "in_PBE0-D3(BJ)": {"bonds_to_the_centre": [{"ligand": "Cl", "count": 1, "distances_Å": {"Se–Cl": 2.117}, "bond_order": 1.16, "relaxed_force_constant_N_per_m": 298, "ligand's_intrinsic_charge_e": -0.13}], "centre's_charge_e": {"intrinsic": 0.13, "Bader": 0.3}, "centre's_intrinsic_spin_population": 0.89, "dipole_moment_D": 0.67, "highest_filled_level_eV": -6.81, "orbital_gap_eV": 2.36, "zero_point_energy_kJ_per_mol": 2.7, "entropy_at_298_K_J_per_mol_K": 245, "strongest_harmonic_infrared_bands_[cm⁻¹,km/mol]": [[455, 21]], "atoms_Å": "Se 0.000 0.000 0.000; Cl -0.009 -1.930 0.871"}}, {"species": "OH", "name": "hydroxyl radical", "formula": "HO", "smiles": "[OH]", "spin": "doublet", "⟨S²⟩_in_ωB97M-V": 0.753}], "run_times": ["search over shapes, conformers and spins, with the learned potential OrbMol-v2, 3 runs (2 to 4 atoms): 10 to 18 s each on 4 vCPUs (AMD EPYC, Intel Xeon).", "PBE0-D3(BJ) relaxations and vibrations, in the DFT code, 3 runs (2 to 4 atoms): 5 to 102 s each on 4 vCPUs (AMD EPYC).", "single points in four functionals, with PBE0's charges and bond orders, in the DFT code, 3 runs (2 to 4 atoms): 8 to 52 s each on 4 vCPUs (AMD EPYC).", "CCSD(T) in a triple-zeta basis, and MP2 in a quadruple-zeta one, in the DFT code (4 atoms): 13 s on 8 vCPUs (AMD EPYC).", "CCSD(T) in a triple-zeta basis, and MP2 in a quadruple-zeta one, in the DFT code, 2 runs (2 atoms): 3 to 16 s each on 4 vCPUs (AMD EPYC).", "PBE0-D3(BJ) single points of the two unrelaxed fragments, in the DFT code (2 atoms): 6 s on 4 vCPUs (AMD EPYC)."]}